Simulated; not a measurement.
{"material": "amorphous Si₆₅Y₃₅ oxide", "family": "silicate glasses and oxynitrides", "design": {"base": "Si", "second": "Y", "second_percent": 35, "third": null, "third_percent": 0, "fourth": null, "fourth_percent": 0, "nitrogen": 0}, "nominal_atomic_percent": {"O": 64.6, "Si": 23.01, "Y": 12.39}, "method": "The learned potential PET-MAD-S 1.6 cooled 6 melts of about 98 atoms (starting temperature 3900 to 4400 K) at 85 to 96 K/ps, with its pressure corrected to DFT's, to 45% of their starting temperature, and then to 300 K in a few ps. r²SCAN+rVV10 then relaxed each glass's atoms and volume at 0 K. Springs kept the hot anions from pairing. So fast a quench leaves more disorder than a real glass has, and the composition may really crystallise or unmix. VASP then calculated the cells in r²SCAN+rVV10 at one k-point, without spin. A cell counts as relaxed if no force is over 0.15 eV/Å. A learned potential proposes how the ions follow a strain or a field, and directions in which it slides are pinned. That can leave one cell's modulus a fifth too high. The moduli are Voigt's averages, an upper bound. Neighbours are counted within 1.32 times the cation's usual distance to its three nearest anions, and their means are over the cations. The mean bond length averages each kind of bond's median. The formation energy is from the elements' crystals and molecules, whose runs had their own cutoff and k-meshes, with no correction. The electrons' responses are plain r²SCAN's. The spectrum is of independent electrons on a finer mesh, with the empty bands raised by HSE06's shift. Tauc's line is fitted where α is 30,000 to 200,000 per cm, and no gap is given where it ends well below the cells' lowest transitions. The index is at 633 nm, from ε∞ in a finite field, with that spectrum's dispersion.", "check_against_measurements": {"summary": "Against measurements on dense films and bulk glasses of oxides and oxynitrides, this method's mean error, and its root-mean-square error in a change, were: density 1% low and 5% (45 cases); Young's modulus 18% low and 21% (29 cases); index 1% high and 3% (34 cases); dielectric constant κ 3% low and 37% (76 cases); Tauc gap 13% low and 23% (31 cases, and 1 with no value). Over amorphous materials of all sorts, they were 1% high and 2% for 50 bond lengths, and 1% high and 13% for 53 coordination numbers. No formation energy or thermal conductivity was compared.", "properties": {"density": {"bar": "met", "least_change_taken_as_resolved": "12%"}, "Young's modulus": {"bar": "missed, with an error in a change of 21% (23% among films), against a bar of 11% and 64% for predicting no change", "least_change_taken_as_resolved": "26%"}, "refractive index": {"bar": "missed, with an error in a change of 4.1% among films, against a bar of 3.5% and 19% for predicting no change", "least_change_taken_as_resolved": "7%"}, "dielectric constant κ": {"bar": "missed, with an error in a change of 37% (45% among films), against a bar of 15% and 90% for predicting no change", "least_change_taken_as_resolved": "57%"}, "Tauc gap": {"bar": "missed, with an error in a change of 23%, against a bar of 9% and 39% for predicting no change", "least_change_taken_as_resolved": "26%"}, "mean bond length": {"bar": "missed, with an error in a change of 2.7% among films, against a bar of 2% and 22% for predicting no change", "least_change_taken_as_resolved": "4%"}, "mean coordination number": {"bar": "missed, with an error in a change of 13% (15% among films), against a bar of 10% and 69% for predicting no change", "least_change_taken_as_resolved": "17%"}}}, "density_g_per_cm3": {"mean": 3.449, "standard_error": 0.032, "cells": 6}, "youngs_modulus_gpa": {"mean": 89.571, "standard_error": 1.953, "cells": 4}, "refractive_index": {"mean": 1.676, "standard_error": 0.009, "cells": 4}, "static_dielectric_constant": {"mean": 8.597, "standard_error": 0.238, "cells": 4}, "tauc_gap_ev": {"mean": 6.692, "standard_error": 0.07, "cells": 4}, "mean_coordination": {"mean": 4.923, "standard_error": 0.031, "cells": 6}, "mean_bond_length_angstrom": {"mean": 1.959, "standard_error": 0.005, "cells": 6}, "formation_energy_ev_per_atom": {"mean": -3.276, "standard_error": 0.005, "cells": 6}, "reuss_lower_bound_on_youngs_modulus_gpa": 82.087, "neighbours": {"O": {"Si": {"number": 1.434, "median_distance_angstrom": 1.629}, "Y": {"number": 1.262, "median_distance_angstrom": 2.333}}, "Si": {"O": {"number": 4.015, "median_distance_angstrom": 1.629}}, "Y": {"O": {"number": 6.625, "median_distance_angstrom": 2.333}}}, "spectrum": {"note": "Near and below the gap it includes the defect states that so fast a quench leaves.", "photon_energy_ev": [5.7, 6.2, 6.7, 7.2, 7.7, 8.2, 8.7, 9.2, 9.7], "epsilon_2": [0.0, 0.004, 0.049, 0.18, 0.597, 1.212, 1.818, 2.23, 2.557]}, "notes_on_the_results": {"remarks": ["Cell 2 gave no elastic constants. They came out unstable, which this method's noise can cause.", "Cell 4 gave no elastic constants. They came out unstable, which this method's noise can cause.", "HSE06's highest filled and lowest empty levels at Γ, which may be a defect's, lie 6.29, 6.03, 5.92, 5.92 eV apart in the cells. It puts the six levels on each side of the gap 1.20 eV further apart, on average, than r²SCAN does.", "Tauc's line is fitted to the cells' mean r²SCAN spectrum of independent electrons, raised by that much, where α is 30,000 to 200,000 cm⁻¹. α first reaches 10,000 cm⁻¹ at 6.75 eV and 100,000 cm⁻¹ at 7.65 eV.", "The cells' own indices are 1.683, 1.672, 1.694, 1.654, and those cells' mean density is 3.441 g/cm³."]}, "run_times": ["melt and quench on the learned potential PET-MAD-S 1.6 (with VASP's single points, to correct its pressure), 6 runs (96 to 99 atoms): 3,608 to 5,957 s each on 4 vCPUs (AMD EPYC, Intel Xeon).", "r²SCAN+rVV10 relaxation in VASP, 6 runs (96 to 99 atoms): 372 to 734 s each on 16 vCPUs (AMD EPYC, Intel Xeon).", "r²SCAN response to a field in VASP, 4 runs (96 to 99 atoms): 1,043 to 3,424 s each on 16 vCPUs (AMD EPYC).", "r²SCAN+rVV10 force constants in VASP, 4 runs (96 to 99 atoms): 418 to 922 s each on 16 vCPUs (AMD EPYC, Intel Xeon).", "r²SCAN+rVV10 elastic constants in VASP, 4 runs (96 to 99 atoms): 927 to 1,111 s each on 16 vCPUs (AMD EPYC).", "HSE06 levels in VASP, 4 runs (96 to 99 atoms): 208 to 269 s each on 16 vCPUs (AMD EPYC).", "r²SCAN optical spectrum in VASP, 4 runs (96 to 99 atoms): 512 to 789 s each on 16 vCPUs (AMD EPYC, Intel Xeon).", "r²SCAN+rVV10 elastic constants in VASP, with no result, 2 runs: 712 to 899 s each on 16 vCPUs (AMD EPYC, Intel Xeon)."]}